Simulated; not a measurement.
{"series": "Oxygen vacancies in amorphous In–Ga–Zn oxide (In:Ga:Zn = 2:1:3)", "what_changes": "the site, named by the metals about the O that was taken out", "about": "These values are gathered from the members' own records, and the series may have further members that aren't given here. A pair of members is compared in the methods that have both. The methods disagree on it if two put it in opposite orders, each by more than any stated margin, and it's otherwise too close to tell if one is within that margin. Signs are counted likewise. A percentage is null where the mean size is within the margin. Agreement between methods doesn't show that they're right.", "quantities": [{"quantity": "the level (+2/0) from the conduction edge, in eV", "methods_and_checks": ["Plane-wave PAW DFT, in periodic amorphous cells of about 72 metal atoms that a learned potential quenched and r²SCAN relaxed. r²SCAN found the structures, and the hybrids are single points there. DD-PBE0 has 1/ε∞ of exact exchange, and HISS is a double range-separated hybrid. \"HSE06, relaxed\" is no single point, but has each structure converged again in HSE06. At each charge DFT relaxed starting structures about the site, and for a full shell that stayed there a learned potential proposed more. The lowest form at the site was taken, which needn't be the lowest in the cell. Where hops were searched, it then settled, step by step, into any lower minimum that it reaches with its electrons kept, either over less than 0.2 eV or, if that minimum is no hop away, by a way no higher than its lowest hop. Values are for the settled form unless they say otherwise. A vacancy lies at that O site of the perfect film which is left over when all O are matched to those by the least movement, so it can move while trapped electrons stay on some of the same metals. An ionised one often settles at another site, and its main level then includes that move. Annealing, which wasn't done, would let an ionised one find lower sites and the glass close up further about it, and so raise its levels. A formation energy has the Fermi level at the conduction edge, counts O from ½O₂ and H from ½H₂ at rest, and has Kumagai and Oba's correction for a charge's images. A level (q/q′) is the Fermi level at which those charges tie. Levels are counted from the same method's conduction edge in the perfect cell, with its atoms at rest, so a negative one is in the gap and a positive one in the band. A site that has no such form, as one that traps nothing, has no value. From each method's conduction edge, 29 levels lay on average 0.57 eV higher in r²SCAN than in the RPA with G₀W₀'s edge, and 0.40 higher in HSE06 (19 and 14% of G₀W₀'s gap). DD-PBE0's and HISS's differed from the RPA's by 2 and 5% of it (root mean squares), though their gaps are 17% wider. In a larger sample r²SCAN's offset from the RPA was about 60% greater in Ga₂O₃ than in In-rich films, and HSE06's 35% (from seven and eight levels), so both probably understate a fall in levels with Ga. Shallow forms may ionise in a larger cell, and are commonest in films with little Ga. We found no measured thermodynamic level or formation energy of this defect in an amorphous film, so those and their trends with composition are unchecked. In crystalline ZnO, each method makes the vacancy deep, with no stable +1 charge, as is observed. Its filled level's depth there was 32% (1.0 eV) less than its absorption peak's energy in HSE06, which misses our bar of 0.8 eV, and 9 to 11% less in DD-PBE0 and HISS. With no bar set, 53 neutral vacancies' filled levels in amorphous InGaZnO₄ were compared with the mean optical depths of states in two sorts of transistor, which were put down to vacancies only by comparison with DFT. On average HSE06's were 17 and 31% too shallow, DD-PBE0's 36 and 13% too deep, and HISS's within 15%. HSE06's gap of amorphous InGaZnO₄ is 21% under measured ones, and DD-PBE0's and HISS's are 8 to 9% over."], "members": [{"member": "cell 1, site 112 (In2GaZn)", "r²SCAN": 0.31, "HSE06": 0.09, "DD-PBE0": -0.24, "HISS": -0.21, "HSE06, relaxed": 0.09}, {"member": "cell 1, site 117 (In2Zn)", "note": "Its trapped form is shallow in r²SCAN.", "r²SCAN": 0.34, "HSE06": 0.17, "HISS": -0.11, "HSE06, relaxed": 0.14}, {"member": "cell 1, site 143 (InZn2)", "r²SCAN": 0.99, "HSE06": 0.81, "DD-PBE0": 0.47, "HISS": 0.47, "HSE06, relaxed": 0.8}, {"member": "cell 1, site 152 (In2GaZn)", "note": "Its defect led to a lower form of the cell. Its trapped form is shallow in r²SCAN.", "r²SCAN": 0.88, "HSE06": 0.77, "DD-PBE0": 0.45, "HISS": 0.6, "HSE06, relaxed": 0.74}, {"member": "cell 2, site 126 (In2Zn2)", "r²SCAN": 0.59, "HSE06": 0.37, "DD-PBE0": 0.03, "HISS": 0.04, "HSE06, relaxed": 0.34}, {"member": "cell 2, site 127 (InGaZn2)", "note": "Its trapped form is shallow in r²SCAN.", "r²SCAN": 0.44, "HSE06": 0.25, "DD-PBE0": -0.08, "HISS": 0.04, "HSE06, relaxed": 0.21}, {"member": "cell 2, site 155 (InGaZn2)", "note": "Its trapped form is shallow in r²SCAN.", "r²SCAN": 0.88, "HSE06": 0.71, "DD-PBE0": 0.38, "HISS": 0.45, "HSE06, relaxed": 0.64}, {"member": "cell 2, site 161 (InGa2Zn)", "r²SCAN": 0.85, "HSE06": 0.62, "DD-PBE0": 0.28, "HISS": 0.33, "HSE06, relaxed": 0.59}, {"member": "cell 3, site 121 (In2Zn2)", "r²SCAN": -0.34, "HSE06": -0.61, "DD-PBE0": -0.95, "HISS": -0.96, "HSE06, relaxed": -0.63}, {"member": "cell 3, site 135 (In4)", "note": "It traps nothing in r²SCAN."}, {"member": "cell 3, site 151 (In3)", "r²SCAN": 0.6, "HSE06": 0.42, "DD-PBE0": 0.08, "HSE06, relaxed": 0.38}, {"member": "cell 3, site 74 (In2GaZn)", "r²SCAN": 0.55, "HSE06": 0.36, "DD-PBE0": 0.02, "HISS": 0.08, "HSE06, relaxed": 0.33}, {"member": "cell 4, site 109 (GaZn3)", "HSE06": 0.44, "DD-PBE0": 0.11, "HISS": 0.21, "HSE06, relaxed": 0.4}, {"member": "cell 4, site 117 (In2Zn2)", "r²SCAN": 0.39, "DD-PBE0": -0.18, "HSE06, relaxed": 0.1}, {"member": "cell 4, site 155 (In2Zn)", "note": "Its trapped form is shallow in r²SCAN.", "r²SCAN": 0.34, "HSE06": 0.15, "DD-PBE0": -0.17, "HISS": -0.11, "HSE06, relaxed": 0.1}, {"member": "cell 4, site 84 (InGaZn2)", "r²SCAN": 0.53, "HSE06": 0.36, "DD-PBE0": 0.03, "HISS": 0.03, "HSE06, relaxed": 0.32}, {"member": "cell 5, site 106 (In2GaZn)", "r²SCAN": 0.87, "HSE06": 0.65, "DD-PBE0": 0.31, "HISS": 0.32, "HSE06, relaxed": 0.64}, {"member": "cell 5, site 154 (In3Zn)", "note": "Its trapped form is shallow in r²SCAN.", "r²SCAN": 0.78, "HSE06": 0.62, "DD-PBE0": 0.29, "HISS": 0.41, "HSE06, relaxed": 0.58}, {"member": "cell 5, site 73 (In3Zn)", "HSE06": -0.03, "DD-PBE0": -0.37, "HISS": -0.28, "HSE06, relaxed": -0.05}, {"member": "cell 5, site 88 (InZn2)", "r²SCAN": 0.41, "HSE06": 0.21, "DD-PBE0": -0.14, "HSE06, relaxed": 0.17}, {"member": "cell 6, site 119 (In3Zn)", "note": "Its trapped form is shallow in r²SCAN.", "r²SCAN": 0.48, "HSE06": 0.31, "DD-PBE0": -0.01, "HISS": 0.03, "HSE06, relaxed": 0.28}, {"member": "cell 6, site 121 (In2Zn)", "note": "Its defect led to a lower form of the cell.", "r²SCAN": 0.13, "HSE06": -0.02, "DD-PBE0": -0.34, "HISS": -0.25, "HSE06, relaxed": -0.03}, {"member": "cell 6, site 136 (InZn3)", "r²SCAN": 1.25, "HSE06": 1.12, "DD-PBE0": 0.79, "HISS": 0.92, "HSE06, relaxed": 1.09}, {"member": "cell 6, site 148 (In3Zn)", "r²SCAN": 0.08, "HSE06": -0.13, "DD-PBE0": -0.47, "HISS": -0.48, "HSE06, relaxed": -0.15}, {"member": "cell 7, site 115 (In2Zn)", "r²SCAN": -0.03, "HSE06": -0.28, "DD-PBE0": -0.62, "HISS": -0.63, "HSE06, relaxed": -0.31}, {"member": "cell 7, site 161 (In2Zn2)", "r²SCAN": 0.38, "DD-PBE0": -0.18, "HISS": -0.17, "HSE06, relaxed": 0.14}, {"member": "cell 7, site 72 (InGaZn)", "r²SCAN": 1.14, "HSE06": 0.93, "DD-PBE0": 0.59, "HISS": 0.61, "HSE06, relaxed": 0.89}, {"member": "cell 7, site 80 (GaZn2)", "r²SCAN": 0.18, "HSE06": -0.09, "DD-PBE0": -0.44, "HISS": -0.52}]}, {"quantity": "the level (+2/0) from the conduction edge once each charge has made the most downhill of its lowest few hops, if any, in eV", "methods_and_checks": ["Plane-wave PAW DFT, in periodic amorphous cells of about 72 metal atoms that a learned potential quenched and r²SCAN relaxed. r²SCAN found the structures, and the hybrids are single points there. DD-PBE0 has 1/ε∞ of exact exchange, and HISS is a double range-separated hybrid. \"HSE06, relaxed\" is no single point, but has each structure converged again in HSE06. At each charge DFT relaxed starting structures about the site, and for a full shell that stayed there a learned potential proposed more. The lowest form at the site was taken, which needn't be the lowest in the cell. Where hops were searched, it then settled, step by step, into any lower minimum that it reaches with its electrons kept, either over less than 0.2 eV or, if that minimum is no hop away, by a way no higher than its lowest hop. Values are for the settled form unless they say otherwise. A vacancy lies at that O site of the perfect film which is left over when all O are matched to those by the least movement, so it can move while trapped electrons stay on some of the same metals. An ionised one often settles at another site, and its main level then includes that move. Annealing, which wasn't done, would let an ionised one find lower sites and the glass close up further about it, and so raise its levels. A formation energy has the Fermi level at the conduction edge, counts O from ½O₂ and H from ½H₂ at rest, and has Kumagai and Oba's correction for a charge's images. A level (q/q′) is the Fermi level at which those charges tie. Levels are counted from the same method's conduction edge in the perfect cell, with its atoms at rest, so a negative one is in the gap and a positive one in the band. A site that has no such form, as one that traps nothing, has no value. From each method's conduction edge, 29 levels lay on average 0.57 eV higher in r²SCAN than in the RPA with G₀W₀'s edge, and 0.40 higher in HSE06 (19 and 14% of G₀W₀'s gap). DD-PBE0's and HISS's differed from the RPA's by 2 and 5% of it (root mean squares), though their gaps are 17% wider. In a larger sample r²SCAN's offset from the RPA was about 60% greater in Ga₂O₃ than in In-rich films, and HSE06's 35% (from seven and eight levels), so both probably understate a fall in levels with Ga. Shallow forms may ionise in a larger cell, and are commonest in films with little Ga. We found no measured thermodynamic level or formation energy of this defect in an amorphous film, so those and their trends with composition are unchecked. In crystalline ZnO, each method makes the vacancy deep, with no stable +1 charge, as is observed. Its filled level's depth there was 32% (1.0 eV) less than its absorption peak's energy in HSE06, which misses our bar of 0.8 eV, and 9 to 11% less in DD-PBE0 and HISS. With no bar set, 53 neutral vacancies' filled levels in amorphous InGaZnO₄ were compared with the mean optical depths of states in two sorts of transistor, which were put down to vacancies only by comparison with DFT. On average HSE06's were 17 and 31% too shallow, DD-PBE0's 36 and 13% too deep, and HISS's within 15%. HSE06's gap of amorphous InGaZnO₄ is 21% under measured ones, and DD-PBE0's and HISS's are 8 to 9% over."], "members": [{"member": "cell 1, site 112 (In2GaZn)", "HSE06": 0.37, "DD-PBE0": 0.04, "HISS": 0.11, "HSE06, relaxed": 0.35}, {"member": "cell 1, site 117 (In2Zn)", "note": "Its trapped form is shallow in r²SCAN.", "r²SCAN": 0.57, "HSE06": 0.39, "DD-PBE0": 0.06, "HISS": 0.07, "HSE06, relaxed": 0.36}, {"member": "cell 1, site 143 (InZn2)", "r²SCAN": 0.99, "HSE06": 0.81, "DD-PBE0": 0.47, "HISS": 0.47, "HSE06, relaxed": 0.8}, {"member": "cell 1, site 152 (In2GaZn)", "note": "Its defect led to a lower form of the cell. Its trapped form is shallow in r²SCAN.", "r²SCAN": 1.35, "HSE06": 1.23, "DD-PBE0": 0.9, "HISS": 1.0, "HSE06, relaxed": 1.19}, {"member": "cell 2, site 126 (In2Zn2)", "r²SCAN": 0.59, "HSE06": 0.37, "DD-PBE0": 0.03, "HISS": 0.04, "HSE06, relaxed": 0.34}, {"member": "cell 2, site 127 (InGaZn2)", "note": "Its trapped form is shallow in r²SCAN.", "r²SCAN": 0.49, "HSE06": 0.39, "DD-PBE0": 0.08, "HISS": 0.32}, {"member": "cell 2, site 155 (InGaZn2)", "note": "Its trapped form is shallow in r²SCAN.", "r²SCAN": 0.88, "HSE06": 0.71, "DD-PBE0": 0.38, "HISS": 0.45, "HSE06, relaxed": 0.64}, {"member": "cell 2, site 161 (InGa2Zn)", "r²SCAN": 0.85, "HSE06": 0.62, "DD-PBE0": 0.28, "HISS": 0.33, "HSE06, relaxed": 0.59}, {"member": "cell 3, site 121 (In2Zn2)", "r²SCAN": 0.71, "HSE06": 0.5, "DD-PBE0": 0.17, "HISS": 0.24, "HSE06, relaxed": 0.46}, {"member": "cell 3, site 151 (In3)", "r²SCAN": 0.38, "HSE06": 0.24, "DD-PBE0": -0.1, "HISS": -0.05, "HSE06, relaxed": 0.2}, {"member": "cell 3, site 74 (In2GaZn)", "r²SCAN": 0.57, "HSE06": 0.39, "DD-PBE0": 0.05, "HISS": 0.14, "HSE06, relaxed": 0.36}, {"member": "cell 4, site 109 (GaZn3)", "r²SCAN": 0.9, "HSE06": 0.75, "DD-PBE0": 0.42, "HISS": 0.5, "HSE06, relaxed": 0.73}, {"member": "cell 4, site 117 (In2Zn2)", "r²SCAN": 0.69, "HSE06": 0.48, "DD-PBE0": 0.15, "HISS": 0.23, "HSE06, relaxed": 0.43}, {"member": "cell 4, site 155 (In2Zn)", "note": "Its trapped form is shallow in r²SCAN.", "r²SCAN": 0.34, "HSE06": 0.15, "DD-PBE0": -0.17, "HISS": -0.11, "HSE06, relaxed": 0.1}, {"member": "cell 4, site 84 (InGaZn2)", "r²SCAN": 0.69, "HSE06": 0.55, "DD-PBE0": 0.21, "HISS": 0.22, "HSE06, relaxed": 0.5}, {"member": "cell 5, site 106 (In2GaZn)", "r²SCAN": 0.69, "HSE06": 0.5, "DD-PBE0": 0.15, "HISS": 0.15, "HSE06, relaxed": 0.48}, {"member": "cell 5, site 154 (In3Zn)", "note": "Its trapped form is shallow in r²SCAN.", "r²SCAN": 0.78, "HSE06": 0.62, "DD-PBE0": 0.29, "HISS": 0.41, "HSE06, relaxed": 0.58}, {"member": "cell 5, site 73 (In3Zn)", "r²SCAN": 1.28, "HSE06": 1.03, "DD-PBE0": 0.7, "HISS": 0.76, "HSE06, relaxed": 0.99}, {"member": "cell 5, site 88 (InZn2)", "r²SCAN": 0.48, "HSE06": 0.35, "DD-PBE0": 0.01, "HISS": 0.08, "HSE06, relaxed": 0.31}, {"member": "cell 6, site 119 (In3Zn)", "note": "Its trapped form is shallow in r²SCAN.", "r²SCAN": 0.69, "DD-PBE0": 0.25, "HISS": 0.38, "HSE06, relaxed": 0.51}, {"member": "cell 6, site 121 (In2Zn)", "note": "Its defect led to a lower form of the cell.", "r²SCAN": 0.67, "HSE06": 0.44, "DD-PBE0": 0.11, "HISS": 0.11, "HSE06, relaxed": 0.42}, {"member": "cell 6, site 136 (InZn3)", "r²SCAN": 0.92, "HSE06": 0.79, "DD-PBE0": 0.46, "HISS": 0.57, "HSE06, relaxed": 0.76}, {"member": "cell 6, site 148 (In3Zn)", "r²SCAN": 0.95, "HSE06": 0.75, "DD-PBE0": 0.41, "HISS": 0.45, "HSE06, relaxed": 0.72}, {"member": "cell 7, site 115 (In2Zn)", "r²SCAN": -0.03, "HSE06": -0.22, "HISS": -0.49, "HSE06, relaxed": -0.29}, {"member": "cell 7, site 161 (In2Zn2)", "r²SCAN": 0.82, "HSE06": 0.66, "DD-PBE0": 0.33, "HISS": 0.45, "HSE06, relaxed": 0.64}, {"member": "cell 7, site 72 (InGaZn)", "r²SCAN": 1.0, "HSE06": 0.8, "DD-PBE0": 0.47, "HISS": 0.51, "HSE06, relaxed": 0.76}, {"member": "cell 7, site 80 (GaZn2)", "r²SCAN": 0.34, "HSE06": 0.19, "DD-PBE0": -0.15, "HISS": -0.07, "HSE06, relaxed": 0.15}]}, {"quantity": "the level (+2/0) from the conduction edge with both charges at the chosen site, before any settling elsewhere, in eV", "methods_and_checks": ["Plane-wave PAW DFT, in periodic amorphous cells of about 72 metal atoms that a learned potential quenched and r²SCAN relaxed. r²SCAN found the structures, and the hybrids are single points there. DD-PBE0 has 1/ε∞ of exact exchange, and HISS is a double range-separated hybrid. \"HSE06, relaxed\" is no single point, but has each structure converged again in HSE06. At each charge DFT relaxed starting structures about the site, and for a full shell that stayed there a learned potential proposed more. The lowest form at the site was taken, which needn't be the lowest in the cell. Where hops were searched, it then settled, step by step, into any lower minimum that it reaches with its electrons kept, either over less than 0.2 eV or, if that minimum is no hop away, by a way no higher than its lowest hop. Values are for the settled form unless they say otherwise. A vacancy lies at that O site of the perfect film which is left over when all O are matched to those by the least movement, so it can move while trapped electrons stay on some of the same metals. An ionised one often settles at another site, and its main level then includes that move. Annealing, which wasn't done, would let an ionised one find lower sites and the glass close up further about it, and so raise its levels. A formation energy has the Fermi level at the conduction edge, counts O from ½O₂ and H from ½H₂ at rest, and has Kumagai and Oba's correction for a charge's images. A level (q/q′) is the Fermi level at which those charges tie. Levels are counted from the same method's conduction edge in the perfect cell, with its atoms at rest, so a negative one is in the gap and a positive one in the band. A site that has no such form, as one that traps nothing, has no value. From each method's conduction edge, 29 levels lay on average 0.57 eV higher in r²SCAN than in the RPA with G₀W₀'s edge, and 0.40 higher in HSE06 (19 and 14% of G₀W₀'s gap). DD-PBE0's and HISS's differed from the RPA's by 2 and 5% of it (root mean squares), though their gaps are 17% wider. In a larger sample r²SCAN's offset from the RPA was about 60% greater in Ga₂O₃ than in In-rich films, and HSE06's 35% (from seven and eight levels), so both probably understate a fall in levels with Ga. Shallow forms may ionise in a larger cell, and are commonest in films with little Ga. We found no measured thermodynamic level or formation energy of this defect in an amorphous film, so those and their trends with composition are unchecked. In crystalline ZnO, each method makes the vacancy deep, with no stable +1 charge, as is observed. Its filled level's depth there was 32% (1.0 eV) less than its absorption peak's energy in HSE06, which misses our bar of 0.8 eV, and 9 to 11% less in DD-PBE0 and HISS. With no bar set, 53 neutral vacancies' filled levels in amorphous InGaZnO₄ were compared with the mean optical depths of states in two sorts of transistor, which were put down to vacancies only by comparison with DFT. On average HSE06's were 17 and 31% too shallow, DD-PBE0's 36 and 13% too deep, and HISS's within 15%. HSE06's gap of amorphous InGaZnO₄ is 21% under measured ones, and DD-PBE0's and HISS's are 8 to 9% over."], "members": [{"member": "cell 1, site 112 (In2GaZn)", "r²SCAN": 0.31, "HSE06": 0.09, "DD-PBE0": -0.24, "HISS": -0.21, "HSE06, relaxed": 0.09}, {"member": "cell 1, site 117 (In2Zn)", "note": "Its trapped form is shallow in r²SCAN.", "r²SCAN": 0.34, "HSE06": 0.17, "HISS": -0.11, "HSE06, relaxed": 0.14}, {"member": "cell 1, site 143 (InZn2)", "r²SCAN": 0.24, "HSE06": 0.08, "DD-PBE0": -0.26, "HISS": -0.23, "HSE06, relaxed": 0.05}, {"member": "cell 1, site 152 (In2GaZn)", "note": "Its defect led to a lower form of the cell. Its trapped form is shallow in r²SCAN.", "r²SCAN": 0.88, "HSE06": 0.77, "DD-PBE0": 0.45, "HISS": 0.6, "HSE06, relaxed": 0.74}, {"member": "cell 2, site 126 (In2Zn2)", "r²SCAN": -0.07, "HSE06": -0.28, "DD-PBE0": -0.61, "HISS": -0.58, "HSE06, relaxed": -0.31}, {"member": "cell 2, site 127 (InGaZn2)", "note": "Its trapped form is shallow in r²SCAN.", "r²SCAN": 0.44, "HSE06": 0.25, "DD-PBE0": -0.08, "HISS": 0.04, "HSE06, relaxed": 0.21}, {"member": "cell 2, site 161 (InGa2Zn)", "r²SCAN": 0.33, "HSE06": 0.11, "DD-PBE0": -0.23, "HISS": -0.17}, {"member": "cell 3, site 121 (In2Zn2)", "r²SCAN": -0.34, "HSE06": -0.61, "DD-PBE0": -0.95, "HISS": -0.96, "HSE06, relaxed": -0.63}, {"member": "cell 3, site 151 (In3)", "r²SCAN": 0.23, "HSE06": 0.04, "DD-PBE0": -0.29, "HISS": -0.24, "HSE06, relaxed": 0.02}, {"member": "cell 3, site 74 (In2GaZn)", "r²SCAN": -0.27, "HSE06": -0.49, "DD-PBE0": -0.83, "HISS": -0.82, "HSE06, relaxed": -0.52}, {"member": "cell 4, site 109 (GaZn3)", "HSE06": 0.44, "DD-PBE0": 0.11, "HISS": 0.21, "HSE06, relaxed": 0.4}, {"member": "cell 4, site 117 (In2Zn2)", "r²SCAN": 0.39, "DD-PBE0": -0.18, "HSE06, relaxed": 0.1}, {"member": "cell 4, site 155 (In2Zn)", "note": "Its trapped form is shallow in r²SCAN.", "r²SCAN": 0.34, "HSE06": 0.15, "DD-PBE0": -0.17, "HISS": -0.11, "HSE06, relaxed": 0.1}, {"member": "cell 4, site 84 (InGaZn2)", "r²SCAN": 0.53, "HSE06": 0.36, "DD-PBE0": 0.03, "HISS": 0.03, "HSE06, relaxed": 0.32}, {"member": "cell 5, site 106 (In2GaZn)", "r²SCAN": 0.36, "DD-PBE0": -0.18, "HISS": -0.14, "HSE06, relaxed": 0.11}, {"member": "cell 5, site 154 (In3Zn)", "note": "Its trapped form is shallow in r²SCAN.", "r²SCAN": 0.61, "HSE06": 0.44, "DD-PBE0": 0.1, "HISS": 0.18, "HSE06, relaxed": 0.39}, {"member": "cell 5, site 73 (In3Zn)", "HSE06": -0.03, "DD-PBE0": -0.37, "HISS": -0.28, "HSE06, relaxed": -0.05}, {"member": "cell 5, site 88 (InZn2)", "r²SCAN": 0.0, "HSE06": -0.11, "DD-PBE0": -0.45, "HISS": -0.35, "HSE06, relaxed": -0.14}, {"member": "cell 6, site 119 (In3Zn)", "note": "Its trapped form is shallow in r²SCAN.", "r²SCAN": 0.48, "HSE06": 0.31, "DD-PBE0": -0.01, "HISS": 0.03, "HSE06, relaxed": 0.28}, {"member": "cell 6, site 121 (In2Zn)", "note": "Its defect led to a lower form of the cell.", "r²SCAN": 0.13, "HSE06": -0.02, "DD-PBE0": -0.34, "HISS": -0.25, "HSE06, relaxed": -0.03}, {"member": "cell 6, site 136 (InZn3)", "r²SCAN": 0.09, "DD-PBE0": -0.45, "HISS": -0.42, "HSE06, relaxed": -0.13}, {"member": "cell 6, site 148 (In3Zn)", "r²SCAN": 0.08, "HSE06": -0.13, "DD-PBE0": -0.47, "HISS": -0.48, "HSE06, relaxed": -0.15}, {"member": "cell 7, site 115 (In2Zn)", "r²SCAN": -0.03, "HSE06": -0.28, "DD-PBE0": -0.62, "HISS": -0.63, "HSE06, relaxed": -0.31}, {"member": "cell 7, site 161 (In2Zn2)", "r²SCAN": 0.38, "DD-PBE0": -0.18, "HISS": -0.17, "HSE06, relaxed": 0.14}, {"member": "cell 7, site 72 (InGaZn)", "r²SCAN": 0.15, "HSE06": -0.08, "DD-PBE0": -0.43, "HISS": -0.47, "HSE06, relaxed": -0.11}, {"member": "cell 7, site 80 (GaZn2)", "r²SCAN": 0.18, "HSE06": -0.09, "DD-PBE0": -0.44, "HISS": -0.52}]}, {"quantity": "the formation energy at charge +2, in eV", "methods_and_checks": ["Plane-wave PAW DFT, in periodic amorphous cells of about 72 metal atoms that a learned potential quenched and r²SCAN relaxed. r²SCAN found the structures, and the hybrids are single points there. DD-PBE0 has 1/ε∞ of exact exchange, and HISS is a double range-separated hybrid. \"HSE06, relaxed\" is no single point, but has each structure converged again in HSE06. At each charge DFT relaxed starting structures about the site, and for a full shell that stayed there a learned potential proposed more. The lowest form at the site was taken, which needn't be the lowest in the cell. Where hops were searched, it then settled, step by step, into any lower minimum that it reaches with its electrons kept, either over less than 0.2 eV or, if that minimum is no hop away, by a way no higher than its lowest hop. Values are for the settled form unless they say otherwise. A vacancy lies at that O site of the perfect film which is left over when all O are matched to those by the least movement, so it can move while trapped electrons stay on some of the same metals. An ionised one often settles at another site, and its main level then includes that move. Annealing, which wasn't done, would let an ionised one find lower sites and the glass close up further about it, and so raise its levels. A formation energy has the Fermi level at the conduction edge, counts O from ½O₂ and H from ½H₂ at rest, and has Kumagai and Oba's correction for a charge's images. A level (q/q′) is the Fermi level at which those charges tie. Levels are counted from the same method's conduction edge in the perfect cell, with its atoms at rest, so a negative one is in the gap and a positive one in the band. A site that has no such form, as one that traps nothing, has no value. From each method's conduction edge, 29 levels lay on average 0.57 eV higher in r²SCAN than in the RPA with G₀W₀'s edge, and 0.40 higher in HSE06 (19 and 14% of G₀W₀'s gap). DD-PBE0's and HISS's differed from the RPA's by 2 and 5% of it (root mean squares), though their gaps are 17% wider. In a larger sample r²SCAN's offset from the RPA was about 60% greater in Ga₂O₃ than in In-rich films, and HSE06's 35% (from seven and eight levels), so both probably understate a fall in levels with Ga. Shallow forms may ionise in a larger cell, and are commonest in films with little Ga. We found no measured thermodynamic level or formation energy of this defect in an amorphous film, so those and their trends with composition are unchecked. In crystalline ZnO, each method makes the vacancy deep, with no stable +1 charge, as is observed. Its filled level's depth there was 32% (1.0 eV) less than its absorption peak's energy in HSE06, which misses our bar of 0.8 eV, and 9 to 11% less in DD-PBE0 and HISS. With no bar set, 53 neutral vacancies' filled levels in amorphous InGaZnO₄ were compared with the mean optical depths of states in two sorts of transistor, which were put down to vacancies only by comparison with DFT. On average HSE06's were 17 and 31% too shallow, DD-PBE0's 36 and 13% too deep, and HISS's within 15%. HSE06's gap of amorphous InGaZnO₄ is 21% under measured ones, and DD-PBE0's and HISS's are 8 to 9% over."], "members": [{"member": "cell 1, site 112 (In2GaZn)", "r²SCAN": 2.95, "HSE06": 3.15, "DD-PBE0": 3.85, "HISS": 4.13, "HSE06, relaxed": 3.16}, {"member": "cell 1, site 117 (In2Zn)", "r²SCAN": 2.69, "HSE06": 2.83, "DD-PBE0": 3.54, "HISS": 3.93, "HSE06, relaxed": 2.89}, {"member": "cell 1, site 143 (InZn2)", "note": "Its own metals are InZn3.", "r²SCAN": 0.95, "HSE06": 0.9, "DD-PBE0": 1.6, "HISS": 1.82, "HSE06, relaxed": 0.93}, {"member": "cell 1, site 152 (In2GaZn)", "note": "Its defect led to a lower form of the cell.", "r²SCAN": 2.27, "HSE06": 2.34, "DD-PBE0": 3.03, "HISS": 3.22, "HSE06, relaxed": 2.38}, {"member": "cell 2, site 126 (In2Zn2)", "note": "Its own metals are InGaZn2.", "r²SCAN": 1.63, "HSE06": 1.8, "DD-PBE0": 2.51, "HISS": 2.83, "HSE06, relaxed": 1.85}, {"member": "cell 2, site 127 (InGaZn2)", "r²SCAN": 2.67, "HSE06": 2.93, "DD-PBE0": 3.64, "HISS": 4.02, "HSE06, relaxed": 3.0}, {"member": "cell 2, site 155 (InGaZn2)", "r²SCAN": 1.63, "HSE06": 1.8, "DD-PBE0": 2.51, "HISS": 2.84, "HSE06, relaxed": 1.85}, {"member": "cell 2, site 161 (InGa2Zn)", "note": "Its own metals are In2Zn2.", "r²SCAN": 2.23, "HSE06": 2.47, "DD-PBE0": 3.18, "HISS": 3.52, "HSE06, relaxed": 2.53}, {"member": "cell 3, site 121 (In2Zn2)", "r²SCAN": 4.28, "HSE06": 4.55, "DD-PBE0": 5.27, "HISS": 5.65, "HSE06, relaxed": 4.59}, {"member": "cell 3, site 135 (In4)", "note": "Its own metals are In2Zn2.", "r²SCAN": 2.19, "HSE06": 2.43, "DD-PBE0": 3.15, "HISS": 3.57, "HSE06, relaxed": 2.51}, {"member": "cell 3, site 151 (In3)", "note": "Its own metals are In2Zn.", "r²SCAN": 2.57, "HSE06": 2.67, "DD-PBE0": 3.38, "HISS": 3.7, "HSE06, relaxed": 2.75}, {"member": "cell 3, site 74 (In2GaZn)", "note": "Its own metals are GaZn3.", "r²SCAN": 2.65, "HSE06": 2.8, "DD-PBE0": 3.5, "HISS": 3.75, "HSE06, relaxed": 2.87}, {"member": "cell 4, site 109 (GaZn3)", "r²SCAN": 2.74, "HSE06": 2.86, "DD-PBE0": 3.56, "HISS": 3.79, "HSE06, relaxed": 2.95}, {"member": "cell 4, site 117 (In2Zn2)", "r²SCAN": 2.72, "HSE06": 2.93, "DD-PBE0": 3.65, "HISS": 4.08, "HSE06, relaxed": 3.08}, {"member": "cell 4, site 155 (In2Zn)", "r²SCAN": 2.81, "HSE06": 2.94, "DD-PBE0": 3.65, "HISS": 3.93, "HSE06, relaxed": 3.05}, {"member": "cell 4, site 84 (InGaZn2)", "r²SCAN": 2.73, "HSE06": 2.87, "DD-PBE0": 3.58, "HISS": 3.94, "HSE06, relaxed": 2.95}, {"member": "cell 5, site 106 (In2GaZn)", "note": "Its own metals are In3Zn.", "r²SCAN": 2.24, "HSE06": 2.45, "DD-PBE0": 3.17, "HISS": 3.51, "HSE06, relaxed": 2.48}, {"member": "cell 5, site 154 (In3Zn)", "note": "Its own metals are InGaZn2.", "r²SCAN": 2.25, "HSE06": 2.38, "DD-PBE0": 3.09, "HISS": 3.34, "HSE06, relaxed": 2.46}, {"member": "cell 5, site 73 (In3Zn)", "r²SCAN": 3.96, "HSE06": 4.1, "DD-PBE0": 4.81, "HISS": 5.1, "HSE06, relaxed": 4.12}, {"member": "cell 5, site 88 (InZn2)", "note": "Its own metals are Ga2Zn.", "r²SCAN": 2.4, "HSE06": 2.66, "DD-PBE0": 3.38, "HISS": 3.74, "HSE06, relaxed": 2.74}, {"member": "cell 6, site 119 (In3Zn)", "r²SCAN": 2.19, "HSE06": 2.34, "DD-PBE0": 3.05, "HISS": 3.43, "HSE06, relaxed": 2.36}, {"member": "cell 6, site 121 (In2Zn)", "note": "Its defect led to a lower form of the cell.", "r²SCAN": 3.12, "HSE06": 3.2, "DD-PBE0": 3.91, "HISS": 4.24, "HSE06, relaxed": 3.2}, {"member": "cell 6, site 136 (InZn3)", "note": "Its own metals are In3Ga.", "r²SCAN": 1.64, "HSE06": 1.67, "DD-PBE0": 2.36, "HISS": 2.51, "HSE06, relaxed": 1.72}, {"member": "cell 6, site 148 (In3Zn)", "r²SCAN": 3.38, "HSE06": 3.43, "DD-PBE0": 4.13, "HISS": 4.37, "HSE06, relaxed": 3.47}, {"member": "cell 7, site 115 (In2Zn)", "r²SCAN": 3.68, "HSE06": 3.9, "DD-PBE0": 4.62, "HISS": 4.98, "HSE06, relaxed": 3.96}, {"member": "cell 7, site 161 (In2Zn2)", "r²SCAN": 3.33, "HSE06": 3.55, "DD-PBE0": 4.26, "HISS": 4.61, "HSE06, relaxed": 3.59}, {"member": "cell 7, site 72 (InGaZn)", "note": "Its own metals are Ga2Zn2.", "r²SCAN": 1.76, "HSE06": 2.0, "DD-PBE0": 2.71, "HISS": 3.1, "HSE06, relaxed": 2.08}, {"member": "cell 7, site 80 (GaZn2)", "r²SCAN": 2.93, "HSE06": 3.39, "DD-PBE0": 4.12, "HISS": 4.79, "HSE06, relaxed": 3.45}], "agreement": {"margin": 0.05, "all methods": {"on_each_member's_sign": {"agree": 28, "disagree": 0}, "on_each_pair's_order": {"agree": 332, "disagree": 12, "too_close_to_tell": 34}}, "HSE06 against r²SCAN": {"on_each_member's_sign": {"agree": 28, "disagree": 0}, "on_each_pair's_order": {"agree": 340, "disagree": 4, "too_close_to_tell": 34}, "mean_difference": 0.17, "mean_absolute_difference_as_percent_of_the_mean_size": 6.7, "mean_absolute_difference_in_changes_between_members_as_percent_of_their_mean_size": 12.6}, "DD-PBE0 against r²SCAN": {"on_each_member's_sign": {"agree": 28, "disagree": 0}, "on_each_pair's_order": {"agree": 341, "disagree": 5, "too_close_to_tell": 32}, "mean_difference": 0.879, "mean_absolute_difference_as_percent_of_the_mean_size": 33.9, "mean_absolute_difference_in_changes_between_members_as_percent_of_their_mean_size": 13.5}, "HISS against r²SCAN": {"on_each_member's_sign": {"agree": 28, "disagree": 0}, "on_each_pair's_order": {"agree": 333, "disagree": 11, "too_close_to_tell": 34}, "mean_difference": 1.21, "mean_absolute_difference_as_percent_of_the_mean_size": 46.6, "mean_absolute_difference_in_changes_between_members_as_percent_of_their_mean_size": 24.6}, "HSE06, relaxed against r²SCAN": {"on_each_member's_sign": {"agree": 28, "disagree": 0}, "on_each_pair's_order": {"agree": 341, "disagree": 2, "too_close_to_tell": 35}, "mean_difference": 0.228, "mean_absolute_difference_as_percent_of_the_mean_size": 8.8, "mean_absolute_difference_in_changes_between_members_as_percent_of_their_mean_size": 14.2}}}, {"quantity": "the formation energy at charge 0, in eV", "methods_and_checks": ["Plane-wave PAW DFT, in periodic amorphous cells of about 72 metal atoms that a learned potential quenched and r²SCAN relaxed. r²SCAN found the structures, and the hybrids are single points there. DD-PBE0 has 1/ε∞ of exact exchange, and HISS is a double range-separated hybrid. \"HSE06, relaxed\" is no single point, but has each structure converged again in HSE06. At each charge DFT relaxed starting structures about the site, and for a full shell that stayed there a learned potential proposed more. The lowest form at the site was taken, which needn't be the lowest in the cell. Where hops were searched, it then settled, step by step, into any lower minimum that it reaches with its electrons kept, either over less than 0.2 eV or, if that minimum is no hop away, by a way no higher than its lowest hop. Values are for the settled form unless they say otherwise. A vacancy lies at that O site of the perfect film which is left over when all O are matched to those by the least movement, so it can move while trapped electrons stay on some of the same metals. An ionised one often settles at another site, and its main level then includes that move. Annealing, which wasn't done, would let an ionised one find lower sites and the glass close up further about it, and so raise its levels. A formation energy has the Fermi level at the conduction edge, counts O from ½O₂ and H from ½H₂ at rest, and has Kumagai and Oba's correction for a charge's images. A level (q/q′) is the Fermi level at which those charges tie. Levels are counted from the same method's conduction edge in the perfect cell, with its atoms at rest, so a negative one is in the gap and a positive one in the band. A site that has no such form, as one that traps nothing, has no value. From each method's conduction edge, 29 levels lay on average 0.57 eV higher in r²SCAN than in the RPA with G₀W₀'s edge, and 0.40 higher in HSE06 (19 and 14% of G₀W₀'s gap). DD-PBE0's and HISS's differed from the RPA's by 2 and 5% of it (root mean squares), though their gaps are 17% wider. In a larger sample r²SCAN's offset from the RPA was about 60% greater in Ga₂O₃ than in In-rich films, and HSE06's 35% (from seven and eight levels), so both probably understate a fall in levels with Ga. Shallow forms may ionise in a larger cell, and are commonest in films with little Ga. We found no measured thermodynamic level or formation energy of this defect in an amorphous film, so those and their trends with composition are unchecked. In crystalline ZnO, each method makes the vacancy deep, with no stable +1 charge, as is observed. Its filled level's depth there was 32% (1.0 eV) less than its absorption peak's energy in HSE06, which misses our bar of 0.8 eV, and 9 to 11% less in DD-PBE0 and HISS. With no bar set, 53 neutral vacancies' filled levels in amorphous InGaZnO₄ were compared with the mean optical depths of states in two sorts of transistor, which were put down to vacancies only by comparison with DFT. On average HSE06's were 17 and 31% too shallow, DD-PBE0's 36 and 13% too deep, and HISS's within 15%. HSE06's gap of amorphous InGaZnO₄ is 21% under measured ones, and DD-PBE0's and HISS's are 8 to 9% over."], "members": [{"member": "cell 1, site 112 (In2GaZn)", "r²SCAN": 3.58, "HSE06": 3.33, "DD-PBE0": 3.36, "HISS": 3.71, "HSE06, relaxed": 3.33}, {"member": "cell 1, site 117 (In2Zn)", "note": "Its trapped form is shallow in r²SCAN.", "r²SCAN": 3.36, "HSE06": 3.17, "DD-PBE0": 3.23, "HISS": 3.72, "HSE06, relaxed": 3.16}, {"member": "cell 1, site 143 (InZn2)", "r²SCAN": 2.93, "HSE06": 2.51, "DD-PBE0": 2.53, "HISS": 2.75, "HSE06, relaxed": 2.52}, {"member": "cell 1, site 152 (In2GaZn)", "note": "Its defect led to a lower form of the cell. Its trapped form is shallow in r²SCAN.", "r²SCAN": 4.03, "HSE06": 3.88, "DD-PBE0": 3.93, "HISS": 4.43, "HSE06, relaxed": 3.86}, {"member": "cell 2, site 126 (In2Zn2)", "r²SCAN": 2.82, "HSE06": 2.54, "DD-PBE0": 2.57, "HISS": 2.91, "HSE06, relaxed": 2.53}, {"member": "cell 2, site 127 (InGaZn2)", "note": "Its trapped form is shallow in r²SCAN.", "r²SCAN": 3.54, "HSE06": 3.42, "DD-PBE0": 3.49, "HISS": 4.1, "HSE06, relaxed": 3.41}, {"member": "cell 2, site 155 (InGaZn2)", "note": "Its trapped form is shallow in r²SCAN.", "r²SCAN": 3.4, "HSE06": 3.22, "DD-PBE0": 3.27, "HISS": 3.73, "HSE06, relaxed": 3.13}, {"member": "cell 2, site 161 (InGa2Zn)", "r²SCAN": 3.93, "HSE06": 3.71, "DD-PBE0": 3.75, "HISS": 4.18, "HSE06, relaxed": 3.71}, {"member": "cell 3, site 121 (In2Zn2)", "r²SCAN": 3.6, "HSE06": 3.33, "DD-PBE0": 3.36, "HISS": 3.74, "HSE06, relaxed": 3.34}, {"member": "cell 3, site 151 (In3)", "r²SCAN": 3.76, "HSE06": 3.51, "DD-PBE0": 3.55, "HISS": 3.94, "HSE06, relaxed": 3.51}, {"member": "cell 3, site 74 (In2GaZn)", "r²SCAN": 3.75, "HSE06": 3.51, "DD-PBE0": 3.54, "HISS": 3.91, "HSE06, relaxed": 3.52}, {"member": "cell 4, site 109 (GaZn3)", "r²SCAN": 3.86, "HSE06": 3.74, "DD-PBE0": 3.78, "HISS": 4.22, "HSE06, relaxed": 3.76}, {"member": "cell 4, site 117 (In2Zn2)", "r²SCAN": 3.5, "HSE06": 3.25, "DD-PBE0": 3.29, "HISS": 3.75, "HSE06, relaxed": 3.27}, {"member": "cell 4, site 155 (In2Zn)", "note": "Its trapped form is shallow in r²SCAN.", "r²SCAN": 3.49, "HSE06": 3.25, "DD-PBE0": 3.3, "HISS": 3.7, "HSE06, relaxed": 3.26}, {"member": "cell 4, site 84 (InGaZn2)", "r²SCAN": 3.78, "HSE06": 3.6, "DD-PBE0": 3.63, "HISS": 3.99, "HSE06, relaxed": 3.59}, {"member": "cell 5, site 106 (In2GaZn)", "r²SCAN": 3.97, "HSE06": 3.76, "DD-PBE0": 3.79, "HISS": 4.14, "HSE06, relaxed": 3.75}, {"member": "cell 5, site 154 (In3Zn)", "note": "Its trapped form is shallow in r²SCAN.", "r²SCAN": 3.82, "HSE06": 3.63, "DD-PBE0": 3.68, "HISS": 4.15, "HSE06, relaxed": 3.61}, {"member": "cell 5, site 73 (In3Zn)", "r²SCAN": 4.28, "HSE06": 4.03, "DD-PBE0": 4.07, "HISS": 4.55, "HSE06, relaxed": 4.02}, {"member": "cell 5, site 88 (InZn2)", "r²SCAN": 3.22, "HSE06": 3.08, "DD-PBE0": 3.11, "HISS": 3.5, "HSE06, relaxed": 3.09}, {"member": "cell 6, site 119 (In3Zn)", "note": "Its trapped form is shallow in r²SCAN.", "r²SCAN": 3.15, "HSE06": 2.96, "DD-PBE0": 3.04, "HISS": 3.5, "HSE06, relaxed": 2.92}, {"member": "cell 6, site 121 (In2Zn)", "note": "Its defect led to a lower form of the cell.", "r²SCAN": 3.38, "HSE06": 3.17, "DD-PBE0": 3.22, "HISS": 3.74, "HSE06, relaxed": 3.14}, {"member": "cell 6, site 136 (InZn3)", "r²SCAN": 4.15, "HSE06": 3.91, "DD-PBE0": 3.95, "HISS": 4.35, "HSE06, relaxed": 3.91}, {"member": "cell 6, site 148 (In3Zn)", "r²SCAN": 3.54, "HSE06": 3.17, "DD-PBE0": 3.19, "HISS": 3.41, "HSE06, relaxed": 3.16}, {"member": "cell 7, site 115 (In2Zn)", "r²SCAN": 3.61, "HSE06": 3.34, "DD-PBE0": 3.37, "HISS": 3.72, "HSE06, relaxed": 3.34}, {"member": "cell 7, site 161 (In2Zn2)", "r²SCAN": 4.09, "HSE06": 3.87, "DD-PBE0": 3.9, "HISS": 4.28, "HSE06, relaxed": 3.87}, {"member": "cell 7, site 72 (InGaZn)", "r²SCAN": 4.04, "HSE06": 3.85, "DD-PBE0": 3.88, "HISS": 4.31, "HSE06, relaxed": 3.85}, {"member": "cell 7, site 80 (GaZn2)", "r²SCAN": 3.29, "HSE06": 3.21, "DD-PBE0": 3.24, "HISS": 3.75, "HSE06, relaxed": 3.2}], "agreement": {"margin": 0.05, "all methods": {"on_each_member's_sign": {"agree": 27, "disagree": 0}, "on_each_pair's_order": {"agree": 275, "disagree": 17, "too_close_to_tell": 59}}, "HSE06 against r²SCAN": {"on_each_member's_sign": {"agree": 27, "disagree": 0}, "on_each_pair's_order": {"agree": 310, "disagree": 2, "too_close_to_tell": 39}, "mean_difference": -0.219, "mean_absolute_difference_as_percent_of_the_mean_size": 6.0, "mean_absolute_difference_in_changes_between_members_as_percent_of_their_mean_size": 18.5}, "DD-PBE0 against r²SCAN": {"on_each_member's_sign": {"agree": 27, "disagree": 0}, "on_each_pair's_order": {"agree": 310, "disagree": 3, "too_close_to_tell": 38}, "mean_difference": -0.18, "mean_absolute_difference_as_percent_of_the_mean_size": 5.0, "mean_absolute_difference_in_changes_between_members_as_percent_of_their_mean_size": 20.6}, "HISS against r²SCAN": {"on_each_member's_sign": {"agree": 27, "disagree": 0}, "on_each_pair's_order": {"agree": 278, "disagree": 15, "too_close_to_tell": 58}, "mean_difference": 0.234, "mean_absolute_difference_as_percent_of_the_mean_size": 7.1, "mean_absolute_difference_in_changes_between_members_as_percent_of_their_mean_size": 40.7}, "HSE06, relaxed against r²SCAN": {"on_each_member's_sign": {"agree": 27, "disagree": 0}, "on_each_pair's_order": {"agree": 312, "disagree": 4, "too_close_to_tell": 35}, "mean_difference": -0.226, "mean_absolute_difference_as_percent_of_the_mean_size": 6.2, "mean_absolute_difference_in_changes_between_members_as_percent_of_their_mean_size": 17.9}}}, {"quantity": "the barrier of the lowest hop found at charge +2 (the vacancy moves), in eV", "methods_and_checks": ["Plane-wave PAW DFT, in periodic amorphous cells of about 72 metal atoms that a learned potential quenched and r²SCAN relaxed. r²SCAN found the structures, and the hybrids are single points there. DD-PBE0 has 1/ε∞ of exact exchange, and HISS is a double range-separated hybrid. \"HSE06, relaxed\" is no single point, but has each structure converged again in HSE06. At each charge DFT relaxed starting structures about the site, and for a full shell that stayed there a learned potential proposed more. The lowest form at the site was taken, which needn't be the lowest in the cell. Where hops were searched, it then settled, step by step, into any lower minimum that it reaches with its electrons kept, either over less than 0.2 eV or, if that minimum is no hop away, by a way no higher than its lowest hop. Values are for the settled form unless they say otherwise. A vacancy lies at that O site of the perfect film which is left over when all O are matched to those by the least movement, so it can move while trapped electrons stay on some of the same metals. An ionised one often settles at another site, and its main level then includes that move. Annealing, which wasn't done, would let an ionised one find lower sites and the glass close up further about it, and so raise its levels. A hop moves an O or H by over 1.5 Å to another site, or changes what an H is bonded to. It keeps any trapped electrons at every minimum and saddle on its way, and in r²SCAN has a barrier back of at least 0.15 eV. Its barrier is r²SCAN's highest saddle over the start, with no zero-point energy or correction for images. Where it has several, those within 0.1 eV of that one were tested too, and some lower ones, as where its prefactor is large. Its rate adds the waiting time over any of them that lengthens the wait by a quarter or more in some method. An untested one may still be the slowest. A rate is along that one way, and counts no time in any minimum but the start. A hop's end may fall further. A single hop may be undone, so these aren't the activation energies of diffusion. A hop is a site's lowest of its sort in r²SCAN, even where the defect would sooner ionise. A site has no value where none of that sort was converged, and may have none where its search suggests a lower one, so those that have one needn't be typical. Nor has it one in a method in which the hop is shallow, with a filled level at its start or a counted saddle over the conduction edge or within 0.3 eV of it. Against the RPA at the same structures, 36 barriers of defects with H were on average 12% lower in r²SCAN, and 7 to 8% in HSE06 and DD-PBE0, while HISS's scattered by 12%. For 24 of bare vacancies, the root mean square difference was 5% in HSE06 and DD-PBE0, 10% in r²SCAN and 14% in HISS. Converged again in cells eight times as large, in r²SCAN at the lower cutoff, 61 barriers moved by 0.10 eV (root mean square; 12% of their mean), and most where the defect rearranges the film widely. Nine more had saddles whose filled level lay over r²SCAN's conduction edge or within 0.3 eV of it, and at least four of those ionised. Even with their electrons kept at the defect, the nine fell by 25% on average (17% in HSE06 at those structures), and two by over 75%. We found no measured barrier or rate that is known to be this defect's, so these values are unchecked. Models of films' anneals and transistors' drift that were built on like calculations have missed their tests against measurements."], "members": [{"member": "cell 1, site 112 (In2GaZn)", "r²SCAN": 0.33, "HSE06": 0.31, "DD-PBE0": 0.3, "HISS": 0.2, "HSE06, relaxed": 0.31}, {"member": "cell 1, site 117 (In2Zn)", "r²SCAN": 0.42, "HSE06": 0.41, "DD-PBE0": 0.41, "HISS": 0.42, "HSE06, relaxed": 0.4}, {"member": "cell 1, site 143 (InZn2)", "note": "Its own metals are InZn3.", "r²SCAN": 1.32, "HSE06": 1.56, "DD-PBE0": 1.57, "HISS": 1.77, "HSE06, relaxed": 1.57}, {"member": "cell 1, site 152 (In2GaZn)", "note": "Its defect led to a lower form of the cell.", "r²SCAN": 0.42, "HSE06": 0.48, "DD-PBE0": 0.49, "HISS": 0.63, "HSE06, relaxed": 0.48}, {"member": "cell 2, site 126 (In2Zn2)", "note": "Its own metals are InGaZn2.", "r²SCAN": 0.68, "HSE06": 0.68, "DD-PBE0": 0.69, "HISS": 0.73, "HSE06, relaxed": 0.69}, {"member": "cell 2, site 127 (InGaZn2)", "r²SCAN": 0.57, "HSE06": 0.63, "DD-PBE0": 0.63, "HISS": 0.7, "HSE06, relaxed": 0.63}, {"member": "cell 2, site 155 (InGaZn2)", "r²SCAN": 0.68, "HSE06": 0.68, "DD-PBE0": 0.69, "HISS": 0.73, "HSE06, relaxed": 0.69}, {"member": "cell 2, site 161 (InGa2Zn)", "note": "Its own metals are In2Zn2.", "r²SCAN": 1.04, "HSE06": 1.14, "DD-PBE0": 1.15, "HISS": 1.28, "HSE06, relaxed": 1.1}, {"member": "cell 3, site 121 (In2Zn2)", "r²SCAN": 0.39, "HSE06": 0.4, "DD-PBE0": 0.41, "HISS": 0.45, "HSE06, relaxed": 0.43}, {"member": "cell 3, site 135 (In4)", "note": "Its own metals are In2Zn2.", "r²SCAN": 0.55, "HSE06": 0.41, "DD-PBE0": 0.39, "HSE06, relaxed": 0.39}, {"member": "cell 3, site 151 (In3)", "note": "Its own metals are In2Zn.", "r²SCAN": 0.61, "HSE06": 0.62, "DD-PBE0": 0.64, "HISS": 0.73, "HSE06, relaxed": 0.61}, {"member": "cell 3, site 74 (In2GaZn)", "note": "Its own metals are GaZn3.", "r²SCAN": 0.31, "HSE06": 0.34, "DD-PBE0": 0.33, "HISS": 0.29, "HSE06, relaxed": 0.35}, {"member": "cell 4, site 109 (GaZn3)", "r²SCAN": 0.6, "HSE06": 0.71, "DD-PBE0": 0.73, "HISS": 0.89, "HSE06, relaxed": 0.71}, {"member": "cell 4, site 117 (In2Zn2)", "r²SCAN": 0.38, "HSE06": 0.32, "DD-PBE0": 0.31, "HSE06, relaxed": 0.32}, {"member": "cell 4, site 155 (In2Zn)", "r²SCAN": 0.63, "HSE06": 0.57, "DD-PBE0": 0.57, "HISS": 0.49, "HSE06, relaxed": 0.58}, {"member": "cell 4, site 84 (InGaZn2)", "r²SCAN": 0.28, "HSE06": 0.31, "DD-PBE0": 0.32, "HISS": 0.36, "HSE06, relaxed": 0.31}, {"member": "cell 5, site 106 (In2GaZn)", "note": "Its own metals are In3Zn.", "r²SCAN": 0.46, "HSE06": 0.49, "DD-PBE0": 0.5, "HISS": 0.58, "HSE06, relaxed": 0.51}, {"member": "cell 5, site 154 (In3Zn)", "note": "Its own metals are InGaZn2.", "r²SCAN": 0.44, "DD-PBE0": 0.58, "HISS": 0.74, "HSE06, relaxed": 0.57}, {"member": "cell 5, site 73 (In3Zn)", "r²SCAN": 0.3, "HSE06": 0.37, "DD-PBE0": 0.37, "HISS": 0.4, "HSE06, relaxed": 0.42}, {"member": "cell 5, site 88 (InZn2)", "note": "Its own metals are Ga2Zn.", "r²SCAN": 0.35, "HSE06": 0.35, "DD-PBE0": 0.35, "HISS": 0.41, "HSE06, relaxed": 0.35}, {"member": "cell 6, site 119 (In3Zn)", "r²SCAN": 0.45, "HSE06": 0.46, "DD-PBE0": 0.45, "HISS": 0.41, "HSE06, relaxed": 0.48}, {"member": "cell 6, site 121 (In2Zn)", "note": "Its defect led to a lower form of the cell.", "r²SCAN": 0.28, "HSE06": 0.36, "DD-PBE0": 0.37, "HISS": 0.46, "HSE06, relaxed": 0.38}, {"member": "cell 6, site 136 (InZn3)", "note": "Its own metals are In3Ga.", "r²SCAN": 0.97, "HSE06": 1.01, "DD-PBE0": 1.02, "HISS": 1.16, "HSE06, relaxed": 0.99}, {"member": "cell 6, site 148 (In3Zn)", "HSE06": 0.76, "DD-PBE0": 0.79, "HISS": 1.19, "HSE06, relaxed": 0.76}, {"member": "cell 7, site 115 (In2Zn)", "r²SCAN": 0.27, "HSE06": 0.21, "DD-PBE0": 0.2, "HISS": 0.09, "HSE06, relaxed": 0.22}, {"member": "cell 7, site 161 (In2Zn2)", "r²SCAN": 0.27, "HSE06": 0.29, "DD-PBE0": 0.29, "HISS": 0.29, "HSE06, relaxed": 0.29}, {"member": "cell 7, site 72 (InGaZn)", "note": "Its own metals are Ga2Zn2.", "r²SCAN": 1.03, "HSE06": 1.01, "DD-PBE0": 1.0, "HISS": 0.84, "HSE06, relaxed": 1.01}, {"member": "cell 7, site 80 (GaZn2)", "r²SCAN": 0.64, "HSE06": 0.57, "DD-PBE0": 0.58, "HSE06, relaxed": 0.6}]}, {"quantity": "the barrier of the lowest hop found at charge 0 (the vacancy moves), in eV", "methods_and_checks": ["Plane-wave PAW DFT, in periodic amorphous cells of about 72 metal atoms that a learned potential quenched and r²SCAN relaxed. r²SCAN found the structures, and the hybrids are single points there. DD-PBE0 has 1/ε∞ of exact exchange, and HISS is a double range-separated hybrid. \"HSE06, relaxed\" is no single point, but has each structure converged again in HSE06. At each charge DFT relaxed starting structures about the site, and for a full shell that stayed there a learned potential proposed more. The lowest form at the site was taken, which needn't be the lowest in the cell. Where hops were searched, it then settled, step by step, into any lower minimum that it reaches with its electrons kept, either over less than 0.2 eV or, if that minimum is no hop away, by a way no higher than its lowest hop. Values are for the settled form unless they say otherwise. A vacancy lies at that O site of the perfect film which is left over when all O are matched to those by the least movement, so it can move while trapped electrons stay on some of the same metals. An ionised one often settles at another site, and its main level then includes that move. Annealing, which wasn't done, would let an ionised one find lower sites and the glass close up further about it, and so raise its levels. A hop moves an O or H by over 1.5 Å to another site, or changes what an H is bonded to. It keeps any trapped electrons at every minimum and saddle on its way, and in r²SCAN has a barrier back of at least 0.15 eV. Its barrier is r²SCAN's highest saddle over the start, with no zero-point energy or correction for images. Where it has several, those within 0.1 eV of that one were tested too, and some lower ones, as where its prefactor is large. Its rate adds the waiting time over any of them that lengthens the wait by a quarter or more in some method. An untested one may still be the slowest. A rate is along that one way, and counts no time in any minimum but the start. A hop's end may fall further. A single hop may be undone, so these aren't the activation energies of diffusion. A hop is a site's lowest of its sort in r²SCAN, even where the defect would sooner ionise. A site has no value where none of that sort was converged, and may have none where its search suggests a lower one, so those that have one needn't be typical. Nor has it one in a method in which the hop is shallow, with a filled level at its start or a counted saddle over the conduction edge or within 0.3 eV of it. Against the RPA at the same structures, 36 barriers of defects with H were on average 12% lower in r²SCAN, and 7 to 8% in HSE06 and DD-PBE0, while HISS's scattered by 12%. For 24 of bare vacancies, the root mean square difference was 5% in HSE06 and DD-PBE0, 10% in r²SCAN and 14% in HISS. Converged again in cells eight times as large, in r²SCAN at the lower cutoff, 61 barriers moved by 0.10 eV (root mean square; 12% of their mean), and most where the defect rearranges the film widely. Nine more had saddles whose filled level lay over r²SCAN's conduction edge or within 0.3 eV of it, and at least four of those ionised. Even with their electrons kept at the defect, the nine fell by 25% on average (17% in HSE06 at those structures), and two by over 75%. We found no measured barrier or rate that is known to be this defect's, so these values are unchecked. Models of films' anneals and transistors' drift that were built on like calculations have missed their tests against measurements."], "members": [{"member": "cell 1, site 112 (In2GaZn)", "note": "In r²SCAN it would probably ionise first.", "DD-PBE0": 1.41}, {"member": "cell 1, site 143 (InZn2)", "note": "In r²SCAN it would probably ionise first.", "r²SCAN": 1.3, "HSE06": 1.51, "DD-PBE0": 1.55, "HISS": 1.83, "HSE06, relaxed": 1.5}, {"member": "cell 2, site 126 (In2Zn2)", "note": "In r²SCAN it would probably ionise first.", "DD-PBE0": 2.0}, {"member": "cell 2, site 155 (InGaZn2)", "note": "In r²SCAN it would probably ionise first.", "DD-PBE0": 2.5, "HISS": 2.84, "HSE06, relaxed": 2.53}, {"member": "cell 3, site 121 (In2Zn2)", "note": "In r²SCAN it would probably ionise first.", "DD-PBE0": 1.91, "HISS": 2.27}, {"member": "cell 3, site 151 (In3)", "note": "In r²SCAN it would probably ionise first.", "DD-PBE0": 2.58}, {"member": "cell 3, site 74 (In2GaZn)", "note": "In r²SCAN it would probably ionise first.", "DD-PBE0": 1.68, "HISS": 1.92, "HSE06, relaxed": 1.62}, {"member": "cell 4, site 117 (In2Zn2)", "note": "In r²SCAN it would probably ionise first.", "r²SCAN": 0.87, "HSE06": 0.92, "DD-PBE0": 0.92, "HISS": 0.91, "HSE06, relaxed": 0.91}, {"member": "cell 5, site 106 (In2GaZn)", "note": "In r²SCAN it would probably ionise first.", "r²SCAN": 0.88, "HSE06": 0.99, "DD-PBE0": 1.01, "HISS": 1.13, "HSE06, relaxed": 1.0}, {"member": "cell 5, site 88 (InZn2)", "note": "In r²SCAN it would probably ionise first.", "DD-PBE0": 2.04}, {"member": "cell 6, site 119 (In3Zn)", "note": "In r²SCAN it would probably ionise first.", "DD-PBE0": 0.96}, {"member": "cell 6, site 136 (InZn3)", "note": "In r²SCAN it would probably ionise first.", "DD-PBE0": 1.31, "HISS": 1.55}, {"member": "cell 6, site 148 (In3Zn)", "note": "In r²SCAN it would probably ionise first.", "HSE06": 1.27, "DD-PBE0": 1.32, "HISS": 1.66}, {"member": "cell 7, site 115 (In2Zn)"}, {"member": "cell 7, site 72 (InGaZn)", "note": "In r²SCAN it would probably ionise first.", "HSE06": 2.27, "DD-PBE0": 2.31, "HISS": 2.45, "HSE06, relaxed": 2.27}, {"member": "cell 7, site 80 (GaZn2)", "note": "In r²SCAN it would probably ionise first.", "r²SCAN": 1.31, "HSE06": 1.42, "DD-PBE0": 1.46, "HISS": 1.58, "HSE06, relaxed": 1.43}]}]}